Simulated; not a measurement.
{"formula": "CrTiO4", "space_group": "C2/m", "property": "magnetic ground state among collinear orders", "method": {"name": "r²SCAN+U (U = 1 eV on Cr and 1.4 eV on Ti)", "program": "dft", "known_error": "On oxides and halides with a U in our tests, it told rightly whether a magnet has a net moment or is an antiferromagnet in 158 of 184, missed measured ordered moments by 0.3 μB on average, and gave an order to 10 of 11 that really have none. Its competing phases and elements may have used any of our builds. Put on one zero, their energies agreed within 0.13 meV per atom in nine of ten, but about one magnetic run in fifty ended in another state."}, "notes": ["The moments are spins alone, and a site's is that within a sphere whose radius is about 0.4 of its atom's shortest bond.", "A label such as O2 counts that element's sites, in the structure's order."], "caution": "Some of these results are doubtful; see the notes after them.", "values": {"magnetic_order": "ferromagnetic", "kind_of_order_is_decided_in_this_method": true, "net_moment_μB_per_formula_unit": 2.0, "magnetisation_T": 0.34, "site_moments_μB": {"Cr": 1.64, "Ti": 0.06, "O2": -0.15, "O3": -0.04, "O4": -0.04}, "list_of_orders": [{"order": "parallel spins", "energy_meV_per_magnetic_atom": 0}, {"order": "spins opposed in none of the Cr–Cr pairs at 3.15 Å, none at 3.68 Å, none at 4.69 Å and all at 5.21 Å", "energy_meV_per_magnetic_atom": 1.1}, {"order": "spins opposed in all of the Cr–Cr pairs at 3.15 Å, none at 3.68 Å, none at 4.69 Å and none at 5.21 Å", "energy_meV_per_magnetic_atom": 3.8}, {"order": "spins opposed in all of the Cr–Cr pairs at 3.15 Å, none at 3.68 Å, none at 4.69 Å and all at 5.21 Å", "energy_meV_per_magnetic_atom": 5.1}, {"order": "spins opposed in half of the Cr–Cr pairs at 3.15 Å, all at 3.68 Å, half at 4.69 Å and none at 5.21 Å", "energy_meV_per_magnetic_atom": 31}]}, "structure": {"cell": {"a": 12.256, "b": 3.677, "c": 6.397, "beta": 107.14}, "sites": [["Cr", "4i", 0.1987, 0, 0.2948], ["Ti", "4i", 0.0983, 0, 0.7097], ["O", "4i", 0.0584, 0, 0.3723], ["O", "4i", 0.1348, 0, 0.0194], ["O", "4i", 0.2626, 0, 0.6417], ["O", "4i", 0.3566, 0, 0.2764]], "relaxed_in": "r²SCAN+U (U = 1 eV on Cr and 1.4 eV on Ti)", "starting_structure": "a calculated one from the Alexandria database"}, "ground_state": {"method": "r²SCAN+U", "program": "dft", "energy_above_hull_meV_per_atom": 85}, "notes_on_the_results": {"notes": ["By their coarse meshes of k-points, the list's energies can be several meV off.", "Another structure of this formula, one from Alexandria in space group P2_1/c, lies 35 meV per atom below the crystal.", "The pairs that O bridges at over 140° are Cr–O–Cr at 3.68 Å (148°).", "This is the lowest state found from 14 collinear starts. The list's distances and energies, per Cr, are from rougher runs with fewer k-points, on the structure relaxed from parallel spins. With the full k-points, and relaxed only where that promised a gain, the best other state lies 1.1 meV per Cr higher. The list leaves out further states, from +16.8 up.", "The electrons with a U may settle in several states, and this is the lowest that a search found in this cell.", "In our tests on oxides of tetravalent or pentavalent Cr, so narrow a gap in r²SCAN with a U was typically a quarter of HSE06's. So it may be several times too narrow, though the only one that we could set against measurement was too wide."]}}